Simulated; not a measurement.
{"formula": "Tl5SbSe4", "space_group": "C2/m", "property": "effective masses", "method": {"name": "r²SCAN+rVV10 without spin–orbit coupling or phonons, as the bare bands' conductivity masses, averaged over each edge's carriers at 300 K", "program": "The DFT code and BoltzTraP2 26.3.1", "known_error": "In our tests against HSE06 with spin–orbit coupling, r²SCAN's mean masses were 8% off for the electrons of 12 semiconductors and 13% off for the holes of nine, which were mostly too light."}, "notes": ["A carrier's mass is the harmonic mean over directions.", "The distance to the next band is the least at one k-point, among the states within 0.1 eV of the edge.", "Spin–orbit coupling on its heavy atoms can change the masses markedly.", "Coordinates of k are in the reciprocal axes of the conventional cell.", "The remaining notes are on the crystal's structure and ground state.", "The ground state's two gaps alone don't show whether spin–orbit coupling has inverted the bands.", "With spin–orbit coupling a gap in r²SCAN+rVV10 is usually too narrow, unless the bands are inverted, so it needn't be nearer the real one than the gap without."], "caution": "Some of these results are doubtful; see the notes after them.", "values": {"electron_mass_mₑ": 0.25, "electron_masses_by_direction_mₑ": {"at 11° from the normal to the bc plane": 0.17, "along b": 0.25, "at 11° from c": 0.42}, "electron_density_of_states_mass_mₑ": 0.69, "effective_density_of_conduction_states_at_300_K_per_cm3": 1.4e+19, "conduction_bottom_at": "near k = (0.65, 0.42, −0.19)", "distance_to_the_next_conduction_band_eV": 0.92, "hole_mass_mₑ": 0.28, "hole_masses_by_direction_mₑ": {"along c": 0.13, "along b": 0.38, "normal to the bc plane": 2.5}, "hole_density_of_states_mass_mₑ": 0.86, "effective_density_of_valence_states_at_300_K_per_cm3": 2e+19, "valence_top_at": "zone-boundary point k = (0.5, 0.5, 0)", "distance_to_the_next_valence_band_eV": 0.45}, "structure": {"cell": {"a": 18.423, "b": 4.259, "c": 8.379, "beta": 113.84}, "sites": [["Tl", "2a", 0, 0, 0], ["Tl", "4i", 0.2951, 0, 0.1849], ["Tl", "4i", 0.3484, 0, 0.7226], ["Sb", "2c", 0, 0, 0.5], ["Se", "4i", 0.1607, 0, 0.5335], ["Se", "4i", 0.4635, 0, 0.2439]], "relaxed_in": "r²SCAN+rVV10", "starting_structure": "a calculated one from the Alexandria database"}, "ground_state": {"method": "r²SCAN+rVV10", "program": "dft", "energy_above_hull_meV_per_atom": 34, "magnetic_order": "none"}, "notes_on_the_results": {"notes": ["Spin–orbit coupling may invert these bands, which would make these masses false.", "The remaining notes are on the crystal's structure and ground state.", "In r²SCAN+rVV10, a gap as narrow as this crystal's is often half the real one, or less."]}, "run_times": {"this_property": ["r²SCAN+rVV10 single point with band energies, 6 runs (10 atoms, 80 k-points): from 5 s (bands at 58 k-points) to 64 s (bands at 320 k-points) on 16 vCPUs, summing to 2.5 min.", "r²SCAN+rVV10 single point with band energies (10 atoms, 80 k-points, bands at 1 k-point): 22 s on 4 vCPUs (Intel Xeon).", "BoltzTraP2, band interpolation and Boltzmann transport (10 atoms, 3 bands, 621 irreducible k-points): 34 s on 4 vCPUs (AMD EPYC).", "Together these used 44 vCPU-minutes."]}}